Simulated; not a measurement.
{"formula": "CeYbSe3", "space_group": "Cmcm", "property": "orbital make-up of the electronic states", "method": {"name": "r²SCAN+rVV10, with Löwdin's projections of the states", "program": "our DFT code", "known_error": "In our tests on 61 crystals, our DFT code and VASP agreed within 0.05 eV on a centre and 1 point on a share nine times in ten, but another choice of orbitals often changes a share by 10 to 60% of itself, and typically moves a centre by 0.1 eV, or by 0.3 for an early metal's d and 0.7 for a metal's p."}, "notes": ["Our DFT code projects the states on free atoms' orbitals, made orthogonal by Löwdin's method, and our own script averages over energy, so counts and shares are approximate.", "A shell's centre is the mean energy of the middle 80% of its filled states, over all its element's atoms, and its marks are the means around their 10% and 90% points. Its count includes its share of the bonds, so a formally empty shell has one too.", "Energies are from the Fermi level, and states are counted down to −12 eV, or −17 for Ce 5d, Yb 5d and Se 4p. A shell may have gaps between its marks, so its centre is a mean and needn't be a level. Weight in a distant band can pull a mark far out, and the centre too.", "Densities of states are of both spins, and are converged to about 5%, except beside narrow peaks and in dips. Those at the Fermi level are averaged over about 0.1 eV, so beside a steep edge they take in its tail.", "Most metals' empty p shells aren't projected on, so their neighbours' counts and shares take in part of that weight.", "The d shells of Ce and Yb are wide enough to take in part of the neighbours' states, so their weight in the filled states and at the Fermi level can be too high.", "The remaining notes are on the crystal's structure and ground state.", "r²SCAN leaves the 4f electron of trivalent Ce at the Fermi level, which can make an insulator a metal. A partly filled 4f shell has several states in r²SCAN, and a calculation can end in one that is up to 0.1 eV per atom above the lowest. r²SCAN binds trivalent Yb too weakly, by about 0.6 eV for each Yb atom beyond its usual error, and divalent YbCl₂ by 0.4, in our tests against measurement. It also puts Yb's filled 4f levels too high, which narrows the gap of a compound of divalent Yb or closes it.", "r²SCAN+rVV10 can give a metal moments that are too large, or that the real one lacks, and can choose the wrong order."], "caution": "The crystal's structure or ground state is in some doubt; see the notes after the results.", "values": {"filled_shells": {"Ce 5d": {"electrons_per_atom": 1.9, "centre_eV": null, "lower_mark_eV": null, "upper_mark_eV": -1.2}, "Ce 4f": {"electrons_per_atom": 1.1, "centre_eV": -0.48, "lower_mark_eV": -2.1, "upper_mark_eV": 0.0}, "Yb 5d": {"electrons_per_atom": 1.9, "centre_eV": null, "lower_mark_eV": null, "upper_mark_eV": -1.4}, "Yb 4f": {"electrons_per_atom": 13.4, "centre_eV": -1.2, "lower_mark_eV": -1.9, "upper_mark_eV": -0.6}, "Se 4p": {"electrons_per_atom": 4.5, "centre_eV": -2.3, "lower_mark_eV": -3.7, "upper_mark_eV": -0.9}}, "states_at_the_fermi_level_per_eV_per_atom": 1.63, "mean_states_per_eV_per_atom_in_ranges_from_the_fermi_level": {"−1.5 to 0 eV": 2.05, "−0.3 to 0 eV": 0.71, "0 to 0.3 eV": 0.7, "0 to 1.5 eV": 1.36}, "shares_at_the_fermi_level_percent": {"Ce 4f": 53, "Yb 4f": 40, "Se 4p": 5, "Ce 5d": 1, "Yb 5d": 1}, "states_at_the_fermi_level_per_eV_per_atom_of_its_element": {"Ce 5d": 0.06, "Ce 4f": 4.3, "Yb 5d": 0.056, "Yb 4f": 3.26, "Se 4p": 0.15}}, "structure": {"cell": {"a": 4.026, "b": 13.192, "c": 9.843}, "sites": [["Ce", "4c", 0, 0.2508, 0.25], ["Yb", "4a", 0, 0, 0], ["Se", "4c", 0, 0.9083, 0.25], ["Se", "8f", 0, 0.3548, 0.5666]], "relaxed_in": "r²SCAN+rVV10", "starting_structure": "a measured one from the Crystallography Open Database"}, "ground_state": {"method": "r²SCAN+rVV10", "program": "our DFT code", "energy_above_hull_meV_per_atom": 11, "magnetic_order": "antiferromagnetic"}, "notes_on_the_results": {"notes": ["Part of Ce 5d lies far down, among the s bands, which pull its lower mark down to −10.6 eV, and can pull its centre too, which comes out at −3.21 eV, so neither is given as a value.", "Part of Yb 5d lies far down, among the s bands, which pull its lower mark down to −12.4 eV, and can pull its centre too, which comes out at −4.60 eV, so neither is given as a value.", "Within 1.5 eV of the Fermi level the density of states, per eV and atom and averaged over about 0.1 eV, is highest (5.51) at +1.45 eV. Unaveraged, it is under 0.002, as in a gap or a very light band, from about +0.33 to +0.68 eV.", "These states are calculated without spin–orbit coupling, which would split Ce 4f, Se 4p and Yb 4f.", "The remaining notes are on the crystal's structure and ground state.", "One compound that might be among its lowest competing phases, Ce₄Yb₁₁Se₂₂ (from the Materials Project, space group C2/m, with 37 atoms in its primitive cell), went uncalculated, so the energy above the hull may be too low.", "In its magnetic order, a distortion strains the crystal by up to 0.2% and shifts atoms by up to 0.02 Å, which is averaged out in the structure that is given.", "With an open 4f shell on Yb, the crystal may really have a gap: in our tests r²SCAN left none in NaYbS₂, to which HSE06 gave 2.2 eV.", "A further run with spin–orbit coupling ended with markedly other moments than the ground state's, which may or may not be the coupling's doing."]}, "run_times": {"this_property": ["Our DFT code, r²SCAN+rVV10 single point with density of states, with its SCF unconverged (20 atoms, 120 k-points, 630-point k-mesh for the density of states, spin-polarised): 7.6 min on 16 vCPUs (AMD EPYC).", "Our DFT code, r²SCAN+rVV10 single point with density of states (20 atoms, 120 k-points, 630-point k-mesh for the density of states, spin-polarised): 33 min on 32 vCPUs (AMD EPYC).", "Together these used 20 vCPU-hours."]}}